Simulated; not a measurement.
{"formula": "La3NS3", "space_group": "Pnma", "property": "elastic stiffness", "method": {"name": "r²SCAN, from the stresses under strains of about 1% with the atoms relaxed, at 0 K", "program": "dft", "known_error": "In our tests of r²SCAN on semiconductors and insulators without moments, the bulk modulus was typically 6% from the measured one (167 crystals), and the shear modulus 4%, mostly too high (57)."}, "notes": ["The constants are the independent ones, in Voigt's notation, with x along a and y in the plane of a and b.", "The first three moduli are a polycrystal's, as Hill's means of Reuss's and Voigt's bounds, and they give the sound speeds and the Debye temperature. The hydrostatic bulk modulus is a single crystal's, in the limit of zero pressure. The minimum conductivity is Cahill's estimate of what vibrations alone would carry in the same solid fully disordered, at high temperature, and isn't the crystal's.", "An elastically stable crystal can still have unstable vibrations.", "The remaining notes are on the crystal's structure and ground state.", "The gap in r²SCAN is typically 20 to 30% too narrow, by our tests."], "values": {"bulk_modulus_GPa": 54.3, "shear_modulus_GPa": 29.0, "young_modulus_GPa": 74.0, "poisson_ratio": 0.27, "elastically_stable": true, "elastic_constants_GPa": {"C11": 62.1, "C12": 52.6, "C13": 25.1, "C22": 131, "C23": 46.8, "C33": 93.8, "C44": 40.4, "C55": 31.7, "C66": 26.6}, "density_g_per_cm3": 5.14, "hydrostatic_bulk_modulus_GPa": 49.1, "bulk_modulus_bounds_GPa": [49.1, 59.5], "shear_modulus_bounds_GPa": [27.5, 30.6], "universal_anisotropy_index": 0.76, "bulk_over_shear_modulus": 1.87, "young_moduli_along_x_y_z_GPa": [40.4, 78.4, 76.1], "linear_compressibilities_along_x_y_z_per_TPa": [13.5, -0.37, 7.23], "longitudinal_sound_speed_km_per_s": 4.25, "transverse_sound_speed_km_per_s": 2.38, "mean_sound_speed_km_per_s": 2.65, "debye_temperature_K": 272, "minimum_lattice_thermal_conductivity_W_per_m_K": 0.6}, "structure": {"cell": {"a": 12.317, "b": 4.165, "c": 13.268}, "sites": [["La", "4c", 0.0364, 0.25, 0.1522], ["La", "4c", 0.0913, 0.25, 0.626], ["La", "4c", 0.226, 0.25, 0.8693], ["N", "4c", 0.0525, 0.25, 0.7978], ["S", "4c", 0.0751, 0.25, 0.3925], ["S", "4c", 0.2681, 0.25, 0.203], ["S", "4c", 0.3579, 0.25, 0.5003]], "relaxed_in": "r²SCAN", "starting_structure": "a calculated one from the Materials Project"}, "ground_state": {"method": "r²SCAN", "program": "dft", "energy_above_hull_meV_per_atom": 0, "magnetic_order": "none"}, "run_times": {"this_property": ["r²SCAN relaxation in a fixed cell for the elastic constants, 7 runs (28 atoms, 32 k-points): from 31 s (3 steps) to 50 s (6 steps) on 16 vCPUs (AMD EPYC), summing to 4.9 min."]}}